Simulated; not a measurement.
{"what": "Decomposition of cyclo[CH2CH2CH2CHCH] in the gas", "formula": "C5H8", "abbreviations": {"CpH": "cyclopentadiene, C5H6"}, "about": "The first step by which one uncharged molecule falls into two, in the gas, which competes with atomic layer deposition. Routes of several steps, chains of radicals, reactions between molecules and those on surfaces weren't searched, and any of them can be far faster. The molecule is a precursor, a co-reactant or a possible by-product of a cycle that deposits a conductor, and may never have been made. Formulas show which atoms are joined, and no multiple bonds.", "method": {"program": "The DFT code, in Gaussian basis sets, with all electrons and scalar relativity (X2C), but for the values that are marked as in plane waves.", "search": "The learned potential OrbMol-v2 searched each species' shapes, conformers and spins. It also ranked the breaking of every bond outside a ring, and the usual eliminations, in which an atom or group moves through a ring of up to six to another that then leaves. It sought the saddles of up to six with low products. DFT followed the loss of each ligand from a metal, and what the potential found likeliest of the rest. Retro-ene steps, those that break two bonds of a ring, and most within one alkyl group weren't searched.", "structures": "The lowest few forms of each low spin, and the saddles, were relaxed in PBE0-D3(BJ), which also gave the harmonic vibrations. That used x2c-TZVPPall on C and H, and the energies' basis on other atoms.", "energies": "Single points on those structures, each with a search for lower electronic states, in x2c-TZVPPall (quadruple zeta from K on) with added diffuse functions, and with no counterpoise correction. Open shells are unrestricted, and so is a singlet where that lowers it. Each species has the spin that is lowest in ωB97M-V, which is the main method, and a saddle has the molecule's. ωB97M(2) is a double hybrid, which can fail badly for a partly filled d shell.", "CCSD(T)": "On restricted Hartree–Fock orbitals, in x2c-TZVPPall, plus MP2's change on going to x2c-QZVPPall with added diffuse functions. Hf to Hg instead have cc-pwCVTZ-PP and cc-pwCVQZ-PP, with core potentials. The valence is correlated, with any shells just under it. It isn't extrapolated to a complete basis.", "plane_waves": "Four functionals that are used on metals' surfaces are shown for comparison, and enter no rate. They are PAW single points on the same structures and spins, with 10 Å or more between periodic images, and cutoffs centred on 510 or 570 eV. RPBE has no dispersion, and optB88-vdW is close kin to rev-vdW-DF2, so their agreement shows little.", "thermal_terms": "An ideal gas of rigid rotors with unscaled harmonic vibrations, in one conformer. The entropy of modes under about 100 cm⁻¹ is damped by Grimme's formula. All the methods share these terms, and the spin–orbit shift.", "charges_and_bond_orders": "Intrinsic charges come from the DFT code's own form of intrinsic atomic orbitals, and bond orders are Wiberg–Mayer indices in similar orbitals.", "rates": "A channel with a saddle has transition-state theory's rate, with no tunnelling. One without is a rough ceiling, as no path was calculated: the equilibrium constant, times the rate at which its products would rejoin at every collision of hard spheres 5 Å across. That ceiling and kT/h cap every channel. A barrier to rejoining, a change of spin or the need to line up can make the real rate lower by powers of ten. Each is then slowed to 100 Pa of N2 by Lindemann and Hinshelwood's formula, with strong collisions and harmonic states. They're forward rates alone, and an error of 10 kJ/mol changes one 8-fold at 300 °C. The shared entropies' error can be tenfold too, and isn't in the spread."}, "check_against_measurements": "A check on 9 measured activation energies (of β-hydride elimination from alkyls of B, Al and Ga, and of the decay of SiH4, Si2H6 and GeH4) missed its marks, as only 5 gave a saddle in PBE0. With ωB97M-V added for such saddles, 9 of the same cases give one, and ωB97M-V is off by a mean of 10 kJ/mol (6.3%), and most on Si2H6, whose saddle lies under its products. Its changes between like molecules are 83% off, and too few are clear for a verdict. On 36 measured main-group bond enthalpies (nearly all to H, halogens or alkyls, and none of them to Ga or In), ωB97M-V is off by a mean of 10 kJ/mol (3.1%), and passes the marks that were set beforehand. Those had too few cases like this molecule's fastest channel to check it. Against 5 measured rates of silanes' and aluminium alkyls' eliminations at high pressure, the rates were off by a mean factor of 18.1 in ωB97M-V, 19.8 in PBE0-D3(BJ) and 86.0 in r²SCAN-D4. As free-energy barriers, in ωB97M-V, 8 differences between them of over 0.2 eV (0.68 on average) were 29% off, and 100% had the right sign. So ωB97M-V missed our pass mark (tenfold, with differences under 50% off and 85% right in sign). No transition metal's rate was checked, nor the slowing at low pressure.", "searched": {"starts_of_the_molecule": 16, "channels_ranked_by_the_learned_potential": 6, "saddles_sought": 1, "saddles_that_it_found": 1}, "doubts": ["A molecule with a ring or a multiple bond often falls apart fastest by a shift of hydrogen, a retro-ene step or its ring's opening, which the total lacks."], "channels": [{"reaction": "cyclo[CH2CH2CH2CHCH] → CpH + H2", "how": "H moves from C to H through a ring of 5 atoms, and the bond between that H and C breaks", "products_less_the_molecule": {"enthalpy_at_298_K_kJ_per_mol": {"ωB97M-V": 104.1, "PBE0-D3(BJ)": 112.1, "r²SCAN-D4": 98.1, "ωB97M(2)": 104.5, "CCSD(T)": 100.3}, "agreement": "They agree on its sign, and span 14 kJ/mol, or 13% of ωB97M-V's.", "the_same_in_plane_waves": {"rev-vdW-DF2": 85.1, "r²SCAN+rVV10": 99.1, "optB88-vdW": 83.2, "RPBE": 79.2}, "PBE0-D3(BJ)_entropy_at_298_K_and_1_bar_J_per_mol_K": 114}, "saddle": {"notes": "It's the lowest of 16 tries with the learned potential, refined in PBE0-D3(BJ). Only the potential's own saddle, which lies close by, was followed downhill to both sides.", "over_the_molecule": {"enthalpy_at_298_K_kJ_per_mol": {"ωB97M-V": 244.0, "PBE0-D3(BJ)": 229.4, "r²SCAN-D4": 215.7, "ωB97M(2)": 244.7, "CCSD(T)": 243.8}, "agreement": "They agree on its sign, and span 29 kJ/mol, or 12% of ωB97M-V's.", "the_same_in_plane_waves": {"rev-vdW-DF2": 204.0, "r²SCAN+rVV10": 216.3, "optB88-vdW": 210.5, "RPBE": 214.5}, "PBE0-D3(BJ)_entropy_at_298_K_and_1_bar_J_per_mol_K": -12}, "in_PBE0-D3(BJ)": {"imaginary_wavenumber_cm⁻¹": 1345, "breaking": [{"bond": "C–H", "length_Å": 1.571, "PBE0_order": 0.37}, {"bond": "C–H", "length_Å": 1.57, "PBE0_order": 0.37}], "forming": [{"bond": "H–H", "length_Å": 0.96, "PBE0_order": 0.51}], "atoms_Å": "C 0.000 0.000 0.000; H -0.880 0.183 0.601; C 0.021 -0.655 -1.223; H -0.841 -1.065 -1.731; C 1.359 -0.896 -1.571; H 1.671 -1.330 -2.512; H 1.677 -1.810 -0.334; C 2.181 0.104 -0.806; H 2.150 1.072 -1.324; H 3.215 -0.187 -0.632; C 1.325 0.175 0.429; H 1.607 0.722 1.320; H 1.662 -1.357 0.512"}}, "forward_rate_at_300_°C": {"log10_per_s_in_100_Pa_of_N2": {"ωB97M-V": -9.8, "PBE0-D3(BJ)": -8.5, "r²SCAN-D4": -7.2, "ωB97M(2)": -9.9, "CCSD(T)": -9.8}, "in_ωB97M-V": {"at_high_pressure": {"log10_per_s": -9.8, "Arrhenius_energy_kJ_per_mol": 249, "log10_of_the_prefactor_per_s": 12.9}, "log10_of_the_share_of_10_Pa_of_this_reactant_that_this_step_alone_would_split_at_equilibrium": -0.1}}}, {"reaction": "cyclo[CH2CH2CH2CHCH] → cyclo[CH2CH2CHCHCH] + H", "how": "a covalent bond breaks", "products_less_the_molecule": {"enthalpy_at_298_K_kJ_per_mol": {"ωB97M-V": 349.1, "PBE0-D3(BJ)": 331.0, "r²SCAN-D4": 321.3, "ωB97M(2)": 353.6, "CCSD(T)": 352.0}, "agreement": "They agree on its sign, and span 32 kJ/mol, or 9% of ωB97M-V's.", "the_same_in_plane_waves": {"rev-vdW-DF2": 339.4, "r²SCAN+rVV10": 321.5, "optB88-vdW": 336.2, "RPBE": 317.5}, "PBE0-D3(BJ)_entropy_at_298_K_and_1_bar_J_per_mol_K": 116}, "ceiling_on_the_forward_rate_at_300_°C": {"log10_per_s_in_100_Pa_of_N2": {"ωB97M-V": -15.1, "PBE0-D3(BJ)": -13.4, "r²SCAN-D4": -12.5, "ωB97M(2)": -15.5, "CCSD(T)": -15.3}, "in_ωB97M-V": {"at_high_pressure": {"log10_per_s": -15.1, "Arrhenius_energy_kJ_per_mol": 351, "log10_of_the_prefactor_per_s": 17.0}, "log10_of_the_share_of_10_Pa_of_this_reactant_that_this_step_alone_would_split_at_equilibrium": -10.8}}}, {"reaction": "cyclo[CH2CH2CH2CHCH] → cyclo[CH2CHCH2CHCH] + H", "how": "a covalent bond breaks", "products_less_the_molecule": {"enthalpy_at_298_K_kJ_per_mol": {"ωB97M-V": 401.5, "PBE0-D3(BJ)": 384.7, "r²SCAN-D4": 377.0, "ωB97M(2)": 405.8, "CCSD(T)": 404.1}, "agreement": "They agree on its sign, and span 29 kJ/mol, or 7% of ωB97M-V's.", "the_same_in_plane_waves": {"rev-vdW-DF2": 395.9, "r²SCAN+rVV10": 377.1, "optB88-vdW": 392.6, "RPBE": 372.4}, "PBE0-D3(BJ)_entropy_at_298_K_and_1_bar_J_per_mol_K": 116}, "ceiling_on_the_forward_rate_at_300_°C": {"log10_per_s_in_100_Pa_of_N2": {"ωB97M-V": -19.8, "PBE0-D3(BJ)": -18.3, "r²SCAN-D4": -17.6, "ωB97M(2)": -20.2, "CCSD(T)": -20.0}, "in_ωB97M-V": {"at_high_pressure": {"log10_per_s": -19.8, "Arrhenius_energy_kJ_per_mol": 405, "log10_of_the_prefactor_per_s": 17.1}, "log10_of_the_share_of_10_Pa_of_this_reactant_that_this_step_alone_would_split_at_equilibrium": -13.2}}}], "these_channels_together": {"conditions": "10 Pa of the vapour in 100 Pa of N2. In ωB97M-V at 300 °C the fastest is cyclo[CH2CH2CH2CHCH] → CpH + H2, which has the rate of its saddle. It's for single molecules, with no oligomer counted.", "fastest_of_them_at_300_°C": "the same in every method", "log10_of_the_forward_rate_per_s": {"100 °C": {"ωB97M-V": -21.9, "PBE0-D3(BJ)": -19.9, "r²SCAN-D4": -17.9, "ωB97M(2)": -22.0, "CCSD(T)": -21.9}, "200 °C": {"ωB97M-V": -14.6, "PBE0-D3(BJ)": -13.0, "r²SCAN-D4": -11.5, "ωB97M(2)": -14.7, "CCSD(T)": -14.6}, "300 °C": {"ωB97M-V": -9.8, "PBE0-D3(BJ)": -8.5, "r²SCAN-D4": -7.2, "ωB97M(2)": -9.9, "CCSD(T)": -9.8}, "400 °C": {"ωB97M-V": -6.4, "PBE0-D3(BJ)": -5.3, "r²SCAN-D4": -4.2, "ωB97M(2)": -6.5, "CCSD(T)": -6.4}}, "spread_across_methods_in_powers_of_ten": {"100 °C": 4.1, "200 °C": 3.2, "300 °C": 2.6, "400 °C": 2.2}, "°C_at_which_the_forward_rate_reaches_0.01_per_s": {"ωB97M-V": 600, "PBE0-D3(BJ)": 545, "r²SCAN-D4": 500, "ωB97M(2)": 600, "CCSD(T)": 595}, "°C_at_which_cyclo[CH2CH2CH2CHCH] → CpH + H2_alone_would_split_1%_of_10_Pa_of_its_reactant_at_equilibrium": {"ωB97M-V": 115, "PBE0-D3(BJ)": 145, "r²SCAN-D4": 95, "ωB97M(2)": 115, "CCSD(T)": 100}}, "species": [{"species": "cyclo[CH2CH2CH2CHCH]", "spin_in_ωB97M-V": "singlet", "in_PBE0-D3(BJ)": {"bond_lengths_Å": {"C–H": [1.08, 1.09, 1.1], "C–C": [1.33, 1.5, 1.54]}, "dipole_moment_D": 0.25, "highest_filled_level_eV": -6.83, "orbital_gap_eV": 6.71, "zero_point_energy_kJ_per_mol": 307.3, "entropy_at_298_K_J_per_mol_K": 289, "atoms_Å": "C 0.000 0.000 0.000; H -0.895 0.193 0.579; C 0.026 -0.608 -1.180; H -0.845 -0.982 -1.705; C 1.427 -0.777 -1.693; H 1.531 -0.515 -2.748; H 1.740 -1.825 -1.603; C 2.243 0.147 -0.773; H 2.381 1.111 -1.267; H 3.235 -0.246 -0.548; C 1.379 0.345 0.484; H 1.449 1.359 0.885; H 1.676 -0.329 1.296"}}, {"species": "cyclo[CH2CH2CHCHCH]", "spin_in_ωB97M-V": "doublet", "in_PBE0-D3(BJ)": {"bond_lengths_Å": {"C–H": [1.08, 1.09], "C–C": [1.38, 1.5, 1.55]}, "atoms_Å": "C 0.000 0.000 0.000; H -0.802 -0.595 -0.418; C 0.863 0.780 -0.745; H 0.845 0.892 -1.820; C 1.848 1.463 0.151; H 2.879 1.194 -0.103; H 1.792 2.553 0.057; C 1.463 0.987 1.570; H 2.290 0.468 2.066; H 1.202 1.825 2.225; C 0.296 0.077 1.347; H -0.229 -0.438 2.140"}}, {"species": "H", "spin_in_ωB97M-V": "doublet"}, {"species": "cyclo[CH2CHCH2CHCH]", "spin_in_ωB97M-V": "doublet", "in_PBE0-D3(BJ)": {"bond_lengths_Å": {"C–H": [1.08, 1.1], "C–C": [1.33, 1.49, 1.5]}, "atoms_Å": "C 0.000 0.000 0.000; H 0.951 0.061 0.514; C -1.090 -0.590 0.479; H -1.159 -1.080 1.442; C -2.244 -0.504 -0.478; H -3.111 0.006 -0.030; H -2.616 -1.500 -0.763; C -1.657 0.246 -1.623; H -2.195 0.509 -2.522; C -0.230 0.587 -1.364; H 0.455 0.163 -2.114; H -0.037 1.670 -1.382"}}, {"species": "CpH", "spin_in_ωB97M-V": "singlet", "in_PBE0-D3(BJ)": {"bond_lengths_Å": {"C–H": [1.08, 1.1], "C–C": [1.34, 1.46, 1.49]}, "atoms_Å": "C 0.000 0.000 0.000; H 0.325 -0.948 -0.406; C 0.649 1.281 -0.261; H 1.522 1.412 -0.886; C -0.007 2.250 0.396; H 0.232 3.304 0.401; C -1.150 1.647 1.142; H -2.112 2.072 0.831; H -1.077 1.830 2.221; C -1.049 0.194 0.814; H -1.726 -0.560 1.188"}}, {"species": "H2", "spin_in_ωB97M-V": "singlet", "in_PBE0-D3(BJ)": {"bond_lengths_Å": {"H–H": [0.74]}, "atoms_Å": "H 0.000 0.000 0.000; H -0.017 0.678 -0.309"}}], "relaxed_again_in_plane_waves": {"method": "From the same search, relaxed in rev-vdW-DF2 with the spin held, and with vibrations by finite differences. Its entropy is harmonic, at 1 bar, with softer modes raised to 50 cm⁻¹.", "species": [{"species": "cyclo[CH2CH2CH2CHCH]", "in_rev-vdW-DF2": {"spin": "singlet", "entropy_at_298_K_J_per_mol_K": 291, "wavenumbers_cm⁻¹_(imaginary_as_negative)": "158 386 586 687 763 805 866 892 897 932 956 1012 1032 1092 1112 1178 1191 1265 1278 1280 1337 1431 1433 1452 1622 2900 2903 2950 2963 2970 3007 3083 3106"}}]}, "run_times": ["search over shapes, conformers and spins, with the learned potential OrbMol-v2, 5 runs (2 to 13 atoms): 13 to 21 s each on 4 vCPUs (AMD EPYC, Intel Xeon).", "rev-vdW-DF2 relaxations and vibrations in plane waves, in the DFT code (13 atoms): 485 s on 8 vCPUs (AMD EPYC).", "single points in four functionals in plane waves, in the DFT code, 8 runs (1 to 13 atoms): 44 to 138 s each on 8 vCPUs (AMD EPYC).", "PBE0-D3(BJ) relaxations and vibrations, in the DFT code, 6 runs (1 to 13 atoms): 3 to 72 s each on 4 vCPUs (AMD EPYC).", "single points in four functionals, with PBE0's charges and bond orders, in the DFT code, 7 runs (1 to 13 atoms): 4 to 71 s each on 4 vCPUs (AMD EPYC).", "survey of the ways to fall apart, with the learned potential OrbMol-v2 (13 atoms): 39 s on 4 vCPUs (Intel Xeon).", "CCSD(T) in a triple-zeta basis, and MP2 in a quadruple-zeta one, in the DFT code, 2 runs (13 atoms): 20 to 27 s each on 16 vCPUs (AMD EPYC).", "CCSD(T) in a triple-zeta basis, and MP2 in a quadruple-zeta one, in the DFT code, 3 runs (11 to 12 atoms): 31 to 201 s each on 8 vCPUs (AMD EPYC).", "CCSD(T) in a triple-zeta basis, and MP2 in a quadruple-zeta one, in the DFT code, 2 runs (1 to 2 atoms): 2 to 3 s each on 4 vCPUs (AMD EPYC).", "search for a saddle point, with the learned potential OrbMol-v2 (13 atoms): 140 s on 4 vCPUs (AMD EPYC).", "PBE0-D3(BJ) saddle search and vibrations, in the DFT code (13 atoms): 50 s on 4 vCPUs (AMD EPYC)."]}